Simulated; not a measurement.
{"formula": "Sr3Rh2Sn4", "space_group": "C2/m", "property": "relaxed structure and formation energy", "method": {"name": "r²SCAN", "program": "dft", "known_error": "On alloys and other crystals with few anions or none in our tests, it missed measured formation enthalpies by 0.05 eV per atom and volumes by 1.5% on average. Its competing phases and elements may have used any of our builds. Put on one zero, their energies agreed within 0.13 meV per atom in nine of ten, but about one magnetic run in fifty ended in another state."}, "notes": ["A learned potential took the relaxation's first steps, and DFT finished it. No distortion of lower symmetry was looked for, except any that an order of spins or orbitals brings, so the crystal may be unstable against one.", "The values with spin–orbit coupling rest on a further run, with no atom moved. All the others leave it out.", "The hull is built from a list of measured and predicted phases of these elements, in the same method. Most of those were relaxed by a learned potential and then loosely by DFT, which in a few left the potential's cell as it was.", "In our tests the cohesive energies of 22 transition metals missed by 0.4 eV per atom on average, and a compound carries its elements' errors in proportion.", "The states at the Fermi level are averaged over about 0.1 eV.", "A label such as Sr1 counts that element's sites, in the structure's order.", "The formation energy is relative to fcc Sr (ferromagnetic in r²SCAN, unlike the real metal; the moments lower that metal by about 8 meV per Sr atom), fcc Rh and grey Sn.", "Our list of phases has no other structure of this formula, so none was compared.", "r²SCAN puts grey tin, the reference for Sn, about 0.1 eV per atom too far below white tin, the metal (against the real difference in Mehl et al., arXiv:2010.07168). So a metal's formation energy can be about 0.1 eV too high for each Sn atom, as our fit to measured intermetallics also finds, with a wide scatter. That changes its energy above the hull only where elemental Sn is a competing phase."], "values": {"formation_energy_eV_per_atom": -0.692, "energy_above_hull_meV_per_atom": 39, "cohesive_energy_eV_per_atom": 3.95, "band_gap_eV": 0.0, "states_at_fermi_level_per_eV_per_atom": 0.56, "unenhanced_sommerfeld_coefficient_mJ_per_K2_per_mol_of_atoms": 1.32, "density_g_per_cm3": 6.37, "volume_Å3_per_atom": 27.32, "magnetic_order": "none", "formation_energy_with_spin_orbit_eV_per_atom": -0.692, "band_gap_with_spin_orbit_eV": 0.0, "states_at_fermi_level_with_spin_orbit_per_eV_per_atom": 0.56, "dimensions_of_bonding": 3, "is_polar": false, "nearest_neighbours_Å": {"Rh–Sn": 2.62, "Sr–Rh": 3.26, "Sr–Sn": 3.43}, "neighbours": {"Sr1": "8 Sn (4 at 3.45, 2 at 3.55 and 2 at 3.65 Å) and 4 Sr at 4.09 Å", "Sr2": "4 Rh (1 at 3.26, 2 at 3.43 and 1 at 3.60 Å), 8 Sn at 3.43 to 3.61 Å and 3 Sr (1 at 3.81 and 2 at 4.09 Å)", "Rh": "4 Sn (2 at 2.62, 1 at 2.63 and 1 at 2.64 Å), 4 Sr (1 at 3.26, 2 at 3.43 and 1 at 3.60 Å) and 2 Rh at 3.28 Å", "Sn1": "3 Rh (2 at 2.62 and 1 at 2.63 Å), 6 Sr at 3.50 to 3.61 Å and 1 Sn at 3.51 Å", "Sn2": "1 Rh at 2.64 Å, 2 Sn at 3.05 Å and 6 Sr at 3.43 to 3.65 Å"}, "lowest_mixture_of_other_formulas": [{"formula": "SrRh2Sn2", "space_group": "P4/nmm", "share_of_atoms": 0.556, "formation_energy_eV_per_atom": -0.679, "structure_is_from": "OQMD"}, {"formula": "SrSn", "space_group": "Cmcm", "share_of_atoms": 0.444, "formation_energy_eV_per_atom": -0.795, "structure_is_from": "the Materials Project"}], "energy_above_that_mixture_meV_per_atom": 39}, "structure": {"cell": {"a": 11.924, "b": 4.73, "c": 8.979, "beta": 103.84}, "sites": [["Sr", "2a", 0, 0, 0], ["Sr", "4i", 0.3892, 0, 0.3081], ["Rh", "4i", 0.3011, 0, 0.6245], ["Sn", "4i", 0.1118, 0, 0.4033], ["Sn", "4i", 0.2834, 0, 0.9122]], "relaxed_in": "r²SCAN", "before_relaxation": {"source": "a calculated one from the Alexandria database", "space_group": "C2/m", "cell": {"a": 11.85, "b": 4.792, "c": 9.019, "beta": 103.76}, "sites": [["Sr", "2a", 0, 0, 0], ["Sr", "4i", 0.3886, 0, 0.3073], ["Rh", "4i", 0.3033, 0, 0.6238], ["Sn", "4i", 0.109, 0, 0.4036], ["Sn", "4i", 0.2833, 0, 0.9114]]}}, "notes_on_the_results": {"notes": ["The relaxed crystal is itself among the listed phases, one from Alexandria.", "No lower state came from starting with parallel or opposed spins."]}, "run_times": {"relaxation_and_ground_state": ["The learned potential PET-MAD, first guess at the structure, which DFT may not use (9 atoms): 17 s on 4 vCPUs (AMD EPYC).", "r²SCAN single point, 4 runs (9 atoms): from 13 s (162 k-points, light settings) to 21 s (50 k-points, spin-polarised) on 4 vCPUs (AMD EPYC), summing to 67 s.", "r²SCAN single point, 8 runs: from 8 s (9 atoms, 162 k-points, spin-polarised, light settings) to 23 s (18 atoms, 96 k-points, spin-polarised, light settings) on 16 vCPUs (AMD EPYC), summing to 1.7 min.", "r²SCAN relaxation (9 atoms, 192 k-points, 6 steps): 15 s on 16 vCPUs (AMD EPYC).", "r²SCAN single point with band energies (9 atoms, 200 k-points, bands at 282 k-points): 16 s on 16 vCPUs (AMD EPYC).", "r²SCAN single point with density of states (9 atoms, 100 k-points, 800-point k-mesh for the density of states): 12 s on 16 vCPUs (AMD EPYC).", "r²SCAN+SOC single point with density of states (9 atoms, 100 k-points, 800-point k-mesh for the density of states): 53 s on 16 vCPUs (AMD EPYC).", "Together these used 59 vCPU-minutes."]}}